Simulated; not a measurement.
{"formula": "Nd3Ti3O8Se2", "space_group": "P2_1/m", "property": "refractive index and optical absorption", "method": {"name": "r²SCAN+U by independent particles, moved to HSE06's gap, without excitons, local fields, phonons or spin–orbit coupling", "program": "our DFT code", "known_error": "We have no test on magnets or with 4f electrons held in the core, and in our tests on 54 other crystals with direct gaps over 1.2 eV, it missed the refractive index measured below the gap by 3% on average."}, "notes": ["HSE06 can hold up moments and open a false gap in a compound that is really a metal, as many with one d electron or a mixed valence are.", "The onsets share the error of HSE06's gap. In our tests on seven magnetic oxides of Ti or V, HSE06's gap was 0.9 to 2.2 eV wider than the measured one.", "The remaining notes are on the crystal's structure and ground state.", "Nd is calculated as trivalent, with its 4f electrons held in the core, so their moment and levels are left out. Its PAW file is pslibrary's, regenerated with an added f projector that was set by agreement with VASP.", "r²SCAN+U can choose the wrong magnetic order, or give one to a crystal that really has none.", "A U can give moments to a compound with one d electron that really has none, as it does the metal SrVO₃, and VO₂, whose ions really pair."], "structure": {"cell": {"a": 9.844, "b": 3.933, "c": 13.678, "beta": 111.51}, "sites": [["Nd", "2e", 0.1112, 0.25, 0.1627], ["Nd", "2e", 0.1815, 0.25, 0.5904], ["Nd", "2e", 0.3292, 0.25, 0.9166], ["Ti", "2e", 0.451, 0.25, 0.4046], ["Ti", "2e", 0.5484, 0.25, 0.2291], ["Ti", "2e", 0.7859, 0.25, 0.5996], ["O", "2e", 0.2503, 0.25, 0.4246], ["O", "2e", 0.3764, 0.25, 0.2487], ["O", "2e", 0.4049, 0.25, 0.7656], ["O", "2e", 0.5272, 0.25, 0.0844], ["O", "2e", 0.5716, 0.25, 0.5655], ["O", "2e", 0.6423, 0.25, 0.3838], ["O", "2e", 0.859, 0.25, 0.7402], ["O", "2e", 0.9152, 0.25, 0.5303], ["Se", "2e", 0.8201, 0.25, 0.9811], ["Se", "2e", 0.8652, 0.25, 0.2531]], "relaxed_in": "r²SCAN+U (U = 1.4 eV on Ti)", "starting_structure": "a calculated one from the Materials Project"}, "values": {"refractive_index_at_long_wavelengths": 2.35, "electronic_permittivity": 5.54, "refractive_index_at_589_nm": 2.57, "refractive_index_at_589_nm_by_polarisation": {"at 50° from c": 2.41, "at 26° from a": 2.63, "at 17° from b": 2.68}, "birefringence_at_long_wavelengths": 0.193, "birefringence_at_589_nm": 0.27, "abbe_number": null, "onset_of_direct_absorption_at_1_per_μm_eV": 1.8, "onset_above_band_gap_eV": 0.12, "onset_of_direct_absorption_at_10_per_μm_eV": 3.85, "direct_absorption_at_589_nm_per_μm": 5.7, "efficiency_of_an_ideal_solar_cell_0.5_μm_thick_by_direct_absorption_percent": 24.1}, "ground_state": {"method": "r²SCAN+U", "program": "our DFT code", "energy_above_hull_meV_per_atom": 0, "magnetic_order_without_4f_moments": "antiferromagnetic"}, "notes_on_the_results": {"notes": ["Every transition is moved up by 0.71 eV, which makes the least direct gap 1.71 eV, as in HSE06. The band gap in HSE06 is 1.69 eV, and without phonons nothing is absorbed between the two.", "The transition across r²SCAN+U's least direct gap is forbidden or nearly so: its Kane energy 2|p|²/m is under 0.01 eV. The first transition at that point whose mean Kane energy is 1 eV or more lies 2.59 eV higher.", "Some polarisation reaches 1 per μm at 1.74 eV, and at 2.12 eV all of them do, a spread of 0.38 eV. The first polarisation lies at 15° from a and the last at 51° from c, 56° apart.", "Up to 9 eV, the mean ε₂, smoothed by 0.1 eV, has peaks of 1.2 at 2.2 eV and 7.7 at 7.0 eV.", "Light of 589 nm lies above the direct gap, so the index there is the real part of a complex one, which we haven't tested and which can change fast with the wavelength. The mean index doesn't rise from 656 nm to 486, where it is 2.57 and 2.32, so it has no Abbe number.", "Sunlight (AM1.5G) offers 22.9 mA/cm² above the band gap of 1.69 eV, of which a film 500 nm thick on a mirror, with no reflection at its front, absorbs 19.0. With only the radiative loss of a perfect absorber with that gap, a film's efficiency would be 24.1%.", "In a magnet one shift for all transitions is crude, and those within an ion's own shell, which colour many such crystals, are missing. Its magnetic order, with its orbitals, has less symmetry than the given structure, and so adds to any difference between polarisations. Domains, or warmth, would average that part out. The 4f electrons of Nd are held in the core, so every transition from or to them is missing, and the real crystal can absorb light below these onsets."]}, "run_times": {"this_property": ["Our DFT code, HSE06 single point with band energies (64 atoms, 6 k-points, bands at 2 k-points, spin-polarised): 34 min on 32 vCPUs (Intel Xeon).", "Our DFT code, r²SCAN+U single point with independent-particle optics (64 atoms, 40 k-points, 20-point k-mesh for the optics, 621 bands, k·p interpolation between the k-points, spin-polarised): 7.3 min on 16 vCPUs (Intel Xeon).", "Our DFT code, r²SCAN+U single point with independent-particle optics (64 atoms, 40 k-points, 1 k-point for the optics, 203 empty bands, spin-polarised): 4.7 min on 16 vCPUs (AMD EPYC).", "Together these used 21 vCPU-hours."]}}